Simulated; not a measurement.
{"formula": "Cs2Sn(PO4)2", "space_group": "P-3", "property": "spin–orbit splittings at the band edges", "method": {"name": "r²SCAN with spin–orbit coupling", "program": "dft", "known_error": "In our tests on 11 semiconductors with no atom heavier than tellurium, r²SCAN's split-off energies were typically 5% under the measured ones (in Carrier and Wei, arXiv:cond-mat/0403409), while its gaps are usually too narrow, and its spin splittings have had only one test against measurement (Sakano et al., arXiv:1205.3005)."}, "notes": ["The bands, and so the gap, were made self-consistent with spin–orbit coupling, with no atom moved.", "The crystal has an inversion, which with time reversal keeps every level twofold, so no band's spins are split.", "The remaining notes are on the crystal's structure and ground state.", "The gap in r²SCAN is typically 20 to 30% too narrow, by our tests."], "structure": {"cell": {"a": 5.146, "c": 9.907}, "sites": [["Cs", "2d", "1/3", "2/3", 0.3585], ["Sn", "1a", 0, 0, 0], ["P", "2d", "1/3", "2/3", 0.8302], ["O", "2d", "1/3", "2/3", 0.6768], ["O", "6g", 0.0825, 0.3569, 0.8803]], "relaxed_in": "r²SCAN", "starting_structure": "a guess, made by putting other elements into another crystal's structure, and relaxing or resizing it with learned potentials"}, "values": {"r²SCAN_gap_without_the_coupling_eV": 4.65, "r²SCAN_gap_with_the_coupling_eV": 4.64, "valence_top_at": "Γ", "conduction_bottom_at": "Γ", "valence_spin_splitting_meV": 0, "valence_spin_splitting_coefficient_α_eV_Å": 0, "conduction_spin_splitting_meV": 0, "conduction_spin_splitting_coefficient_α_eV_Å": 0}, "ground_state": {"method": "r²SCAN", "program": "dft", "energy_above_hull_meV_per_atom": 0, "magnetic_order": "none"}, "notes_on_the_results": {"notes": ["Without the coupling, neither edge is a threefold level that lies clear of the other bands, so no split-off energy is given."]}, "run_times": {"this_property": ["r²SCAN+SOC single point with band energies (13 atoms, 48 k-points, with a search for the band edges over many further k-points): 12 s on 16 vCPUs (AMD EPYC)."]}}